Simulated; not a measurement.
{"formula": "MoIrZn2", "space_group": "P4mm", "property": "optical response and colour of a metal", "method": {"name": "r²SCAN", "program": "dft", "known_error": "In our tests on 21 metals, its reflectance near 633 nm missed the measured one by 4 percentage points in the median, but by 19 to 28 in copper, TiN and AuAl₂, and in an earlier test by 38 in VN."}, "notes": ["The spectrum is that of independent particles, without local fields or spin–orbit coupling. The free electrons' damping isn't calculated, but taken as 0.1 eV. The transitions between bands are smeared by 0.1 eV, and their lifetimes, which would smooth peaks and dips, are left out.", "A reflectance is a flat surface's at normal incidence, and the colour is that of its mirror reflection in daylight. They and ε are means over polarisations. The film is free-standing and has that mean ε, and the sunlight is AM1.5G. The sphere is far smaller than the wavelength, and a value for a range is a mean over photon energy.", "The lowest plasmon is taken as the first energy at which ε₁ rises through zero with an ε₂ under 2, or under 5 if that zero is sharp. The strongest peak of energy loss can lie far higher. Over 8 eV ε₁ often grazes zero, so the plasmon can be many eV wide, and another zero could have counted. Its energy hasn't been tested against measurement."], "values": {"unscreened_plasma_energy_of_free_electrons_eV": 4.74, "least_unscreened_plasma_energy_over_polarisations_eV": 4.27, "polarisation_of_plasmon_and_onset": "across c", "lowest_plasmon_eV": 14.91, "interband_onset_eV": null, "reflectance_percent": {"450 nm": 55, "550 nm": 55, "633 nm": 54, "650 nm": 54}, "permittivity_at_633_nm": {"ε1": 18, "ε2": 27}, "interband_ε2": {"0.5 eV": 14, "0.75 eV": 11, "1 eV": 14, "1.25 eV": 14, "1.5 eV": 18, "2 eV": 27, "3 eV": 28, "5 eV": 10}, "colour_CIELAB": {"L*": 79, "a*": -1, "b*": 0, "C*": 1}, "sunlight_absorbed_by_an_opaque_piece_percent": 46, "daylight_through_a_10_nm_film_percent": 14, "width_of_hyperbolic_range_eV": 0.0, "absorption_of_a_small_sphere_in_water_um2_per_um3": {"400 to 700 nm": 7.2, "700 to 1350 nm": 3.6}, "mean_interband_ε2_from_800_to_2500_nm": 14}, "structure": {"cell": {"a": 2.854, "c": 6.97}, "sites": [["Mo", "1a", 0, 0, 0], ["Ir", "1b", 0.5, 0.5, 0.2477], ["Zn", "1a", 0, 0, 0.4938], ["Zn", "1b", 0.5, 0.5, 0.7344]], "relaxed_in": "r²SCAN", "starting_structure": "a calculated one from the Alexandria database"}, "ground_state": {"method": "r²SCAN", "program": "dft", "energy_above_hull_meV_per_atom": 57, "magnetic_order": "none"}, "notes_on_the_results": {"notes": ["The free electrons' plasma energy is 4.74 eV (5.0 across c and 4.3 along c). The plasmon is given for light polarised across c, where the crystal conducts best. That polarisation's ε₁ first rises through zero at 0.88 eV, but with an ε₂ of 16 that is too damped to count as a plasmon. The lowest zero that is sharp, or has little loss, is the plasmon at 14.91 eV.", "Up to 8 eV, the mean ε₂ of the transitions between bands has a local peak of 32 at 2.4 eV. For light polarised across c, the ε₂ of the transitions between bands is already over 1 at 0.3 eV, the lowest energy that is looked at, so no onset is given. A clear window, in which it stays under 1 just above the plasmon, is looked for only where the plasmon lies under 5 eV.", "At 633 nm, depending on the polarisation, it reflects 52% across c and 57% along c, a contrast of 5 points.", "Between 0.5 and 5 eV, a small sphere of it in water absorbs with its most prominent peak at 0.82 eV, where its cross-section for each volume is 5.5 μm² per μm³ and ε is 3.2 + 12i for the polarisation that absorbs most. By 5 eV that cross-section has risen further, to 45. The sphere's plasmon needs ε₁ near −3.5 and a small ε₂.", "From 0.80 eV to 0.88 eV, ε₁ is negative for one polarisation and positive for another, and that is the widest of several such stretches. But to count as hyperbolic it has to be larger in size than ε₂ in both, and no such range is 0.05 eV wide. Within that stretch it comes nearest at 0.82 eV, where ε is −5.0 + 16i across c and 3.2 + 12i along c."]}, "run_times": {"this_property": ["r²SCAN single point with independent-particle optics (4 atoms, 1,024 k-points, 57 bands, k·p interpolation between the k-points): 59 s on 4 vCPUs (Intel Xeon)."]}}